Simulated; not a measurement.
{"formula": "Co2TiGa", "space_group": "Fm-3m", "property": "optical response and colour of a metal", "method": {"name": "r²SCAN", "program": "dft", "known_error": "In our tests on 21 metals, its reflectance near 633 nm missed the measured one by 4 percentage points in the median, but by 19 to 28 in copper, TiN and AuAl₂, and in an earlier test by 38 in VN."}, "notes": ["The spectrum is that of independent particles, without local fields or spin–orbit coupling. The free electrons' damping isn't calculated, but taken as 0.1 eV. The transitions between bands are smeared by 0.1 eV, and their lifetimes, which would smooth peaks and dips, are left out.", "A reflectance is a flat surface's at normal incidence, and the colour is that of its mirror reflection in daylight. They and ε are means over polarisations. The film is free-standing and has that mean ε, and the sunlight is AM1.5G. The sphere is far smaller than the wavelength, and a value for a range is a mean over photon energy.", "These are the figures of the magnetic order that is given, and can change much with that order. The plasma energy and colour can be far off if the moments are false. Its magnetic order, with its orbitals, has less symmetry than the structure, and so adds to any difference between polarisations. Domains, or warmth, would average that part out.", "The lowest plasmon is taken as the first energy at which ε₁ rises through zero with an ε₂ under 2, or under 5 if that zero is sharp. The strongest peak of energy loss can lie far higher. Over 8 eV ε₁ often grazes zero, so the plasmon can be many eV wide, and another zero could have counted. Its energy hasn't been tested against measurement.", "The remaining notes are on the crystal's structure and ground state.", "r²SCAN can give a metal moments that are too large, or that the real one lacks, and can choose the wrong order."], "caution": "The crystal's structure or ground state is in some doubt; see the notes after the results.", "structure": {"cell": {"a": 5.817}, "sites": [["Co", "8c", 0.25, 0.25, 0.25], ["Ti", "4a", 0, 0, 0], ["Ga", "4b", 0.5, 0.5, 0.5]], "relaxed_in": "r²SCAN", "starting_structure": "a measured one from the Crystallography Open Database"}, "values": {"unscreened_plasma_energy_of_free_electrons_eV": 3.79, "polarisation_of_plasmon_and_onset": "in the direction in which the crystal conducts best", "lowest_plasmon_eV": 16.34, "interband_onset_eV": null, "reflectance_percent": {"450 nm": 53, "550 nm": 49, "633 nm": 48, "650 nm": 48}, "permittivity_at_633_nm": {"ε1": 16, "ε2": 21}, "interband_ε2": {"0.5 eV": 13, "0.75 eV": 12, "1 eV": 13, "1.25 eV": 13, "1.5 eV": 15, "2 eV": 21, "3 eV": 23, "5 eV": 9.7}, "colour_CIELAB": {"L*": 76, "a*": 0, "b*": -3, "C*": 3}, "sunlight_absorbed_by_an_opaque_piece_percent": 49, "daylight_through_a_10_nm_film_percent": 19, "width_of_hyperbolic_range_eV": null, "absorption_of_a_small_sphere_in_water_um2_per_um3": {"400 to 700 nm": 8.0, "700 to 1350 nm": 4.4}, "mean_interband_ε2_from_800_to_2500_nm": 13}, "ground_state": {"method": "r²SCAN", "program": "dft", "energy_above_hull_meV_per_atom": 0, "magnetic_order": "antiferromagnetic"}, "notes_on_the_results": {"notes": ["The free electrons' plasma energy is 3.79 eV (4.6 along a, 4.6 along b and 1.2 along c). The plasmon is given for light polarised in the direction in which the crystal conducts best. That polarisation's ε₁ first rises through zero at 0.95 eV, but with an ε₂ of 18 that is too damped to count as a plasmon. The lowest zero that is sharp, or has little loss, is the plasmon at 16.34 eV.", "Up to 8 eV, the mean ε₂ of the transitions between bands has local peaks of 26 at 2.6 eV and 26 at 3.4 eV. For light polarised in the direction in which the crystal conducts best, the ε₂ of the transitions between bands is already over 1 at 0.3 eV, the lowest energy that is looked at, so no onset is given. A clear window, in which it stays under 1 just above the plasmon, is looked for only where the plasmon lies under 5 eV.", "At 633 nm, by axis, ε is 12 + 15i along b, 12 + 15i along a and 23 + 33i along c. Depending on the polarisation, the reflectance runs from 44 to 57%, a contrast of 13 points.", "The absorption of a small sphere of it in water has no strong, clear peak between 0.5 and 5 eV, but rises to 54 μm² per μm³ by 5 eV. The sphere's plasmon needs ε₁ near −3.5 and a small ε₂.", "From 0.31 eV to 0.65 eV the crystal is hyperbolic: ε₁ is negative for one polarisation and positive for another, and in both larger in size than ε₂. The loss matters least at 0.49 eV, where ε is −57 + 31i along a and 22 + 12i along c. Its lower end is set by the positive ε₁, where ε is 17 + 18i along c. Its upper end is set by the negative ε₁, where ε is −20 + 20i along b.", "The order of its spins splits polarisations that the structure makes alike, so its contrast between polarisations and any hyperbolic range may owe something to that order, and aren't given as values.", "The remaining notes are on the crystal's structure and ground state.", "In its magnetic order, a distortion strains the crystal by up to 2.5%, which is averaged out in the structure that is given."]}, "run_times": {"this_property": ["r²SCAN single point with independent-particle optics (8 atoms, 864 k-points, 62 empty bands, spin-polarised): 19 min on 4 vCPUs (AMD EPYC)."]}}